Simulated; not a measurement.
{"formula": "K2CuP", "space_group": "Cmcm", "property": "Seebeck coefficient against doping and temperature", "of": {"carriers": "electrons"}, "method": {"name": "Boltzmann equation at a constant relaxation time, on r²SCAN's bands with spin–orbit coupling and without rVV10", "program": "The DFT code and BoltzTraP2 26.3.1", "known_error": "In our only tests with gaps over 1 eV in r²SCAN, on three oxides and TiCoSb, whose gaps reach 2.2 eV, it fell short of all 14 measured coefficients, typically by a third."}, "notes": ["BoltzTraP2 interpolated the bands from 220 k-points that symmetry leaves distinct, and misses further points near the edges by about 1 meV.", "Each mass is that of one parabolic band with as many electrons and the same conductivity or Seebeck coefficient.", "The values without an axis are for grains of all orientations side by side.", "While one sign of carrier conducts, the coefficient depends on how the relaxation time changes with energy, and not on its length. The second set of values has scattering in proportion to the density of states, which in doped crystals missed measurements by more, nearly always falling short, and sometimes had the wrong sign.", "Doping only moves the Fermi level in the static crystal's bands, which is crude at 10²¹ per cm³. Phonon drag and polarons are left out, and whether the crystal can be so doped or so heated isn't calculated.", "The remaining notes are on the crystal's structure and ground state.", "The gap in r²SCAN+rVV10 is typically 20 to 30% too narrow, by our tests."], "caution": "Some of these results are doubtful; see the notes after them.", "structure": {"cell": {"a": 9.767, "b": 7.371, "c": 5.651}, "sites": [["K", "8g", 0.1684, 0.3571, 0.25], ["Cu", "4a", 0, 0, 0], ["P", "4c", 0, 0.7668, 0.25]], "relaxed_in": "r²SCAN+rVV10", "starting_structure": "a calculated one from the Materials Project"}, "values": {"net_doping_per_cm3": [1e+18, 1e+19, 1e+20, 1e+21], "seebeck_coefficient_microvolt_per_K": {"300 K": [-403, -213, -72, -31], "600 K": [-499, -304, -133, -56], "900 K": [-560, -365, -185, -81]}, "seebeck_coefficient_with_scattering_by_density_of_states_microvolt_per_K": {"300 K": [-349, -165, -39, 15], "600 K": [-440, -246, -80, 8], "900 K": [-492, -296, -115, 0]}, "seebeck_coefficient_by_axis_microvolt_per_K": {"a": {"300 K": [-400, -210, -68, 1], "600 K": [-491, -296, -122, -14], "900 K": [-544, -348, -164, -50]}, "b": {"300 K": [-401, -210, -67, 9], "600 K": [-490, -295, -120, -6], "900 K": [-541, -345, -160, -51]}, "c": {"300 K": [-405, -215, -74, -39], "600 K": [-503, -308, -138, -66], "900 K": [-569, -373, -194, -87]}}, "conductivity_over_relaxation_time_1e18_per_ohm_m_s": {"300 K": [0.067, 0.67, 6.1, 41], "600 K": [0.063, 0.62, 5.8, 40], "900 K": [0.058, 0.58, 5.4, 38]}, "conductivity_over_relaxation_time_by_axis_1e18_per_ohm_m_s": {"a": {"300 K": [0.036, 0.36, 3.1, 12], "600 K": [0.033, 0.32, 2.9, 12], "900 K": [0.029, 0.28, 2.5, 11]}, "b": {"300 K": [0.034, 0.33, 2.9, 9.8], "600 K": [0.03, 0.3, 2.7, 9.5], "900 K": [0.026, 0.26, 2.3, 9.5]}, "c": {"300 K": [0.13, 1.3, 12, 100], "600 K": [0.13, 1.2, 12, 98], "900 K": [0.12, 1.2, 11, 93]}}, "undoped_seebeck_coefficient_microvolt_per_K": {"900 K": -648}, "undoped_seebeck_coefficient_with_scattering_by_density_of_states_microvolt_per_K": {"900 K": -736}, "undoped_seebeck_coefficient_by_axis_microvolt_per_K": {"a": {"900 K": -724}, "b": {"900 K": -513}, "c": {"900 K": -663}}, "undoped_conductivity_over_relaxation_time_1e18_per_ohm_m_s": {"900 K": 0.0034}, "undoped_conductivity_over_relaxation_time_by_axis_1e18_per_ohm_m_s": {"a": {"900 K": 0.0016}, "b": {"900 K": 0.0017}, "c": {"900 K": 0.0069}}, "undoped_carriers_of_each_sign_per_cm3": {"900 K": 5.3e+16}, "fermi_level_above_the_conduction_band_bottom_eV": {"300 K": [-0.05, 0.01, 0.14, 0.49], "600 K": [-0.17, -0.04, 0.12, 0.47], "900 K": [-0.31, -0.13, 0.09, 0.45]}, "conductivity_mass_in_electron_masses": {"300 K": [0.42, 0.42, 0.46, 0.69], "600 K": [0.45, 0.45, 0.49, 0.71], "900 K": [0.49, 0.49, 0.52, 0.74]}, "seebeck_mass_in_electron_masses": {"300 K": [0.5, 0.5, 0.53, 1.0], "600 K": [0.52, 0.52, 0.56, 0.95], "900 K": [0.56, 0.57, 0.6, 0.94]}, "highest_power_factor_over_relaxation_time_1e10_W_per_m_K2_s": {"300 K": 3.9, "600 K": 12, "900 K": 25}, "doping_at_that_power_factor_per_cm3": {"300 K": 1e+21, "600 K": 1e+21, "900 K": 1e+21}, "seebeck_coefficient_at_that_power_factor_microvolt_per_K": {"300 K": -31, "600 K": -56, "900 K": -81}, "with_a_coefficient_of_at_least_100_microvolt_per_K": {"highest_power_factor_over_relaxation_time_1e10_W_per_m_K2_s": {"300 K": 3.5, "600 K": 10, "900 K": 23}, "doping_at_that_power_factor_per_cm3": {"300 K": 3e+19, "600 K": 1e+20, "900 K": 5e+20}, "seebeck_coefficient_at_that_power_factor_microvolt_per_K": {"300 K": -129, "600 K": -118, "900 K": -100}}, "gap_of_these_bands_eV": 1.31}, "ground_state": {"method": "r²SCAN+rVV10", "program": "dft", "energy_above_hull_meV_per_atom": 0, "magnetic_order": "none"}, "notes_on_the_results": {"notes": ["The bands have a gap of 1.31 eV, against a gap of 1.31 eV without spin–orbit coupling.", "Within 0.3 eV of their bottom, the conduction bands have minima at Γ (one valley).", "The undoped values hang on the gap, and the coefficient above all on the assumption that electrons and holes have the same relaxation time. At 900 K they hold only for a perfect crystal, since a real one's defects can outnumber so few carriers. At 300 and 600 K the gap is too wide for the sums to give them.", "The highest power factor is sought among the dopings of 10¹⁷ to 10²¹ per cm³ that give the coefficient the carriers' own sign, and leave the Fermi level within 0.5 eV of the gap. At 300, 600 and 900 K it is still rising at one of those limits. At 300, 600 and 900 K its coefficient is under 100 μV/K in size, so the carriers' own conduction of heat would leave a poor thermoelectric."]}, "run_times": {"this_property": ["r²SCAN single point, 2 runs (8 atoms): 8 s (48 k-points) and 11 s (192 k-points) on 4 vCPUs (AMD EPYC).", "r²SCAN single point with band energies, 2 runs (8 atoms, 48 k-points): 8 s (bands at 8 k-points) and 15 s (bands at 70 k-points) on 4 vCPUs (AMD EPYC).", "r²SCAN+SOC single point with band energies, 3 runs (8 atoms, 48 k-points): from 11 s (bands at 42 k-points) to 22 s (bands at 141 k-points) on 16 vCPUs (AMD EPYC), summing to 47 s.", "BoltzTraP2, band interpolation and Boltzmann transport (8 atoms, 7 bands, 220 irreducible k-points): 4 s on 4 vCPUs (AMD EPYC).", "BoltzTraP2, band interpolation and search for valleys (8 atoms, 7 bands, 220 irreducible k-points): 2 s on 4 vCPUs (AMD EPYC).", "Together these used 16 vCPU-minutes."]}}